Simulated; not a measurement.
{"formula": "CuGaCr4S8", "space_group": "F-43m", "property": "infrared spectrum", "method": {"name": "r²SCAN, from the harmonic vibrations at Γ and the Born charges, with those charges from Berry phases, and with the electronic permittivity in HSE06", "program": "dft", "known_error": "In our tests of r²SCAN on 200 measured infrared and Raman lines of 41 crystals, half of the frequencies were within 1.6% and nine in ten within 7%, soft ones worst, but no intensity was compared with a measurement; none of those tests was on a magnet."}, "notes": ["In our tests HSE06's electronic permittivity was 5% below the measured one in MnO, and 7 to 25% below PBEsol+U's in four oxides.", "By symmetry, the optical modes are 3A1 + 3E, seen in Raman spectra alone; 7T2, seen in both Raman and infrared spectra; and 3T1, seen in neither.", "Only a few kinds of bond are examined in naming a mode's motion, so it may also stretch others.", "The magnetic order has less symmetry than the atoms, and the modes are averaged over its domains, so any splitting that it causes is left out.", "The lines are at their harmonic, transverse frequencies. Stability away from Γ wasn't calculated. Intensities are areas, averaged over directions and for a mole of the formula as it's written. A relative one has the largest as 100, and is null where symmetry forbids the line. Only the main shares of the kinetic energy are given.", "The remaining notes are on the crystal's structure and ground state.", "r²SCAN can choose the wrong magnetic order, or give one to a crystal that really has none."], "caution": "The crystal's structure or ground state is in some doubt; see the notes after the results.", "structure": {"cell": {"a": 9.942}, "sites": [["Cu", "4a", 0, 0, 0], ["Ga", "4c", 0.25, 0.25, 0.25], ["Cr", "16e", 0.6283, 0.6283, 0.6283], ["S", "16e", 0.3831, 0.3831, 0.3831], ["S", "16e", 0.8669, 0.8669, 0.8669]], "relaxed_in": "r²SCAN", "starting_structure": "a calculated one from the Materials Project"}, "values": {"infrared_active_lines": 7, "strongest_line_cm-1": 334, "its_intensity_km_per_mol": 1557, "total_intensity_km_per_mol": 3488, "highest_polar_longitudinal_frequency_cm-1": 396, "lines": [{"frequency_cm-1": 122, "symmetry": "T2", "relative_intensity": 0, "raman_active": true, "kinetic_energy": "Cu 77%"}, {"frequency_cm-1": 138, "symmetry": "T2", "relative_intensity": 2, "raman_active": true, "kinetic_energy": "Ga 55%, S 24%, Cr 19%"}, {"frequency_cm-1": 142, "symmetry": "T1", "relative_intensity": null, "raman_active": false, "kinetic_energy": "Cr 60%, S 40%"}, {"frequency_cm-1": 205, "symmetry": "E", "relative_intensity": null, "raman_active": true, "kinetic_energy": "Cr 79%, S 21%"}, {"frequency_cm-1": 237, "symmetry": "T2", "relative_intensity": 0, "raman_active": true, "kinetic_energy": "Cr 44%, S 36%"}, {"frequency_cm-1": 243, "symmetry": "T1", "relative_intensity": null, "raman_active": false, "kinetic_energy": "S 99%"}, {"frequency_cm-1": 256, "symmetry": "E", "relative_intensity": null, "raman_active": true, "kinetic_energy": "S 100%"}, {"frequency_cm-1": 292, "symmetry": "A1", "relative_intensity": null, "raman_active": true, "kinetic_energy": "Cr 81%, S 19%"}, {"frequency_cm-1": 301, "symmetry": "T2", "relative_intensity": 32, "raman_active": true, "kinetic_energy": "S 83%"}, {"frequency_cm-1": 311, "symmetry": "T1", "relative_intensity": null, "raman_active": false, "kinetic_energy": "S 61%, Cr 39%"}, {"frequency_cm-1": 316, "symmetry": "E", "relative_intensity": null, "raman_active": true, "kinetic_energy": "S 79%, Cr 21%"}, {"frequency_cm-1": 334, "symmetry": "T2", "relative_intensity": 100, "raman_active": true, "kinetic_energy": "S 54%, Cr 45%"}, {"frequency_cm-1": 353, "symmetry": "T2", "relative_intensity": 38, "raman_active": true, "kinetic_energy": "S 82%"}, {"frequency_cm-1": 378, "symmetry": "T2", "relative_intensity": 51, "raman_active": true, "kinetic_energy": "S 65%, Cr 32%"}, {"frequency_cm-1": 382, "symmetry": "A1", "relative_intensity": null, "raman_active": true, "kinetic_energy": "S 82%, Cr 18%"}, {"frequency_cm-1": 388, "symmetry": "A1", "relative_intensity": null, "raman_active": true, "kinetic_energy": "S 99%", "motion": "stretches Ga–S"}]}, "ground_state": {"method": "r²SCAN", "program": "dft", "energy_above_hull_meV_per_atom": 0, "magnetic_order": "antiferromagnetic"}, "notes_on_the_results": {"notes": ["The Born charges, as means over directions and each element's atoms, are 0.50 for Cu, 3.07 for Ga, 2.19 for Cr and −1.54 for S. A line's dipole needn't follow from the mean Born charges, since their principal values run from 1.70 to 3.18 for Cr and from −2.31 to −0.78 for S. A flat surface's strongest phonon polariton, at which the permittivity is −1, lies at 393 cm⁻¹, and most of its motion is that of lines of higher frequency than the one at 334 cm⁻¹.", "The remaining notes are on the crystal's structure and ground state.", "Without a U, the gap in r²SCAN of a compound with moments on an open d shell can be several times too narrow."]}, "run_times": {"this_property": ["r²SCAN finite-difference Γ-point phonons with their ground state (28 atoms, 64 k-points, spin-polarised): 14 min on 16 vCPUs (AMD EPYC).", "r²SCAN single point with Berry-phase polarisation, 17 runs (28 atoms, 144 k-points, spin-polarised): 39 s to 2.4 min each on 16 vCPUs (AMD EPYC), summing to 28 min.", "HSE06 single point (28 atoms, 3×3×3 k-mesh, spin-polarised): 93 s on 16 vCPUs (AMD EPYC).", "HSE06 DFPT permittivity and Born charges with their ground state (28 atoms, 3×3×3 k-mesh, further k-points of its own for the field's response, spin-polarised): 31 min on 32 vCPUs (AMD EPYC).", "Together these used 28 vCPU-hours."]}}